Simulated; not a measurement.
{"material": "NiAl(110) on B-ended MgB₂(0001) (aluminium diboride structure)", "family": "metal films on borides", "design": {"metal": "NiAl(110)", "substrate": "MgB2(0001):B"}, "interface": "NiAl(110) on B-ended MgB₂(0001) (aluminium diboride structure)", "metal_structure": "caesium chloride", "model": "A clean film on a clean face, at 0 K. It is strained to a common cell with at least six of its atoms to a layer, and never to a smaller one or a multiple of that, even where the two lattices match, so it usually meets the face at many different sites. The work of adhesion is the work to part them, or twice the metal's surface energy if that is less. The contact angle follows from it by the Young–Dupré equation.", "method": "r²SCAN+rVV10 with PAW at 450 eV, in the DFT code. The learned potential PET-MAD searched for the face's reconstruction and the film's placing, and DFT relaxed the lowest that it found, with the ceramic's lower half held and the film's outer layers rigid. There is no dipole correction. Each material's crystal and surface energy, and an insulator's band edges, were calculated once beforehand, and aren't among this design's timed runs.", "check_against_measurements": {"summary": "The work of adhesion was compared with published wetting, mostly read at second hand (Samsonov 1973, Passerone 2006 and 2007, and others). Nearly all is of liquid drops, whose works were divided by 0.78, the median ratio of the liquids' measured tensions to the calculated surface energies. On 18 pairs, changes were 1.21 J/m² off, against 1.36 for predicting none. All 18 were calculated to wet fully, though 13 were measured at over 90°, perhaps on oxidised faces. Each value is then twice the metal's surface energy, whatever the substrate. With one disputed pair, Cu on TiB₂, the method is no better than predicting no change. The height is unchecked. Those pairs are all on TiB₂, ZrB₂ and HfB₂, so the other borides are unchecked, as are films of Sb, Bi and compounds.", "properties": {"work of adhesion": {"bar": "missed, with an error in a change of 1.21 J/m² where at most 0.45 was allowed, and 55% of signs right where 80% were needed", "least_change_taken_as_resolved": "1.3 J/m²"}}}, "warnings": ["This face's ending names its highest atoms, or an ionic crystal's highest cation, which needn't make up its whole outer plane.", "The film is perfectly ordered, and none of its elements is let gather at a face. Its contact angle is only formal."], "work_of_adhesion_J_per_m2": 3.99, "work_to_part_J_per_m2": 3.99, "work_to_part_before_sides_relax_J_per_m2": 4.37, "work_to_part_by_PET_MAD_J_per_m2": 3.6, "given_back_as_sides_relax_J_per_m2": {"film": 0.24, "ceramic": 0.13}, "contact_angle_degrees": 4, "metal_surface_energy_J_per_m2": 2.0, "ceramic_surface_energy_mean_of_both_faces_J_per_m2": 2.31, "first_layer_above_highest_ceramic_atom_angstrom": 1.76, "first_layer_to_nearest_ceramic_atom": {"Al–Mg": {"least_angstrom": 3.59, "mean_angstrom": 3.81, "film_atoms": 8, "film_atoms_near_the_least": 6, "near_means_within_angstrom": 0.35}, "Al–B": {"least_angstrom": 2.1, "mean_angstrom": 2.16, "film_atoms": 8, "film_atoms_near_the_least": 8, "near_means_within_angstrom": 0.35}, "Ni–Mg": {"least_angstrom": 3.19, "mean_angstrom": 3.79, "film_atoms": 8, "film_atoms_near_the_least": 1, "near_means_within_angstrom": 0.35}, "Ni–B": {"least_angstrom": 2.02, "mean_angstrom": 2.12, "film_atoms": 8, "film_atoms_near_the_least": 8, "near_means_within_angstrom": 0.35}}, "in_the_top_angstrom_of_a_cell_of_the_bare_face": "2 B", "area_angstrom2": 89.6, "film_principal_strains": [0.0173, -0.046], "angle_as_laid_between_film_shortest_in_plane_bond_and_face_shortest_repeat_degrees": 7.6, "k_mesh": [3, 3, 1], "crystals": ["MgB₂ is indexed in P6/mmm, with a = 3.067 Å, c = 3.504 Å, as DFT relaxed it. It started from the Crystallography Open Database's entry 1000026, which PET-MAD relaxed first.", "NiAl is indexed in Pm-3m, with a = 2.857 Å, as DFT relaxed it. It started from the Crystallography Open Database's entry 9008802, which PET-MAD relaxed first."], "structure_relaxed_by_PET_MAD": {"cell_angstrom": [[-7.669, 2.657, 0.0], [-3.068, -10.626, 0.0], [0.0, 0.0, 27.599]], "elements": ["Mg", "Mg", "Mg", "Mg", "Mg", "Mg", "Mg", "Mg", "Mg", "Mg", "Mg", "B", "B", "B", "B", "B", "B", "B", "B", "B", "B", "B", "B", "B", "B", "B", "B", "B", "B", "B", "B", "B", "B", "Mg", "Mg", "Mg", "Mg", "Mg", "Mg", "Mg", "Mg", "Mg", "Mg", "Mg", "B", "B", "B", "B", "B", "B", "B", "B", "B", "B", "B", "B", "B", "B", "B", "B", "B", "B", "B", "B", "B", "B", "Mg", "Mg", "Mg", "Mg", "Mg", "Mg", "Mg", "Mg", "Mg", "Mg", "Mg", "B", "B", "B", "B", "B", "B", "B", "B", "B", "B", "B", "B", "B", "B", "B", "B", "B", "B", "B", "B", "B", "B", "Al", "Al", "Al", "Al", "Al", "Al", "Al", "Al", "Ni", "Ni", "Ni", "Ni", "Ni", "Ni", "Ni", "Ni", "Al", "Al", "Al", "Al", "Al", "Al", "Al", "Al", "Ni", "Ni", "Ni", "Ni", "Ni", "Ni", "Ni", "Ni", "Al", "Al", "Al", "Al", "Al", "Al", "Al", "Al", "Ni", "Ni", "Ni", "Ni", "Ni", "Ni", "Ni", "Ni", "Al", "Al", "Al", "Al", "Al", "Al", "Al", "Al", "Ni", "Ni", "Ni", "Ni", "Ni", "Ni", "Ni", "Ni"], "positions_angstrom": [[-4.601, -7.968, 5.5], [-7.668, -7.968, 5.5], [-3.067, -5.312, 5.5], [-6.134, -5.312, 5.5], [-9.202, -5.312, 5.5], [-1.533, -2.655, 5.5], [-4.601, -2.655, 5.5], [-7.668, -2.655, 5.5], [-10.736, -7.968, 5.5], [-3.067, 0.001, 5.5], [-6.134, 0.001, 5.5], [-7.671, -6.196, 7.184], [-3.069, -8.853, 7.184], [-6.137, -3.54, 7.184], [-9.204, -3.54, 7.184], [-4.603, -6.196, 7.184], [-4.603, -0.883, 7.184], [-7.671, -0.883, 7.184], [-3.069, -3.54, 7.184], [-6.137, -8.853, 7.184], [-6.137, 1.774, 7.184], [-1.536, -0.883, 7.184], [-6.132, -7.085, 7.185], [-9.2, -7.085, 7.185], [-4.599, -4.428, 7.185], [-7.666, -4.428, 7.185], [-3.065, -7.085, 7.185], [-3.065, -1.772, 7.185], [-6.132, -1.772, 7.185], [-1.531, -4.428, 7.185], [-4.599, -9.741, 7.185], [-4.599, 0.885, 7.185], [-7.666, 0.885, 7.185], [-4.601, -7.97, 8.928], [-7.669, -7.97, 8.928], [-3.068, -5.313, 8.928], [-6.135, -5.313, 8.928], [-9.202, -5.313, 8.928], [-1.534, -2.656, 8.928], [-4.601, -2.656, 8.928], [-7.669, -2.656, 8.928], [0.0, 0.0, 8.928], [-3.068, 0.0, 8.928], [-6.135, 0.0, 8.928], [-7.67, -6.207, 10.63], [-3.062, -8.86, 10.638], [-6.135, -3.543, 10.629], [-9.2, -3.545, 10.638], [-4.598, -6.202, 10.629], [-4.601, -0.882, 10.648], [-7.665, -0.884, 10.645], [-3.067, -3.543, 10.633], [-6.133, -8.86, 10.644], [-6.132, 1.766, 10.662], [-1.531, -0.887, 10.637], [-6.131, -7.089, 10.626], [-9.198, -7.089, 10.63], [-4.595, -4.424, 10.631], [-7.667, -4.429, 10.63], [-3.064, -7.087, 10.637], [-3.067, -1.772, 10.664], [-6.133, -1.772, 10.648], [-1.534, -4.428, 10.639], [-4.601, -9.748, 10.642], [-4.598, 0.876, 10.647], [-7.667, 0.881, 10.637], [-4.591, -7.963, 12.348], [-7.634, -7.986, 12.358], [-3.059, -5.316, 12.345], [-6.129, -5.318, 12.324], [-9.195, -5.32, 12.344], [-1.515, -2.662, 12.348], [-4.631, -2.646, 12.364], [-7.673, -2.67, 12.356], [-10.748, -7.975, 12.343], [-3.074, 0.026, 12.388], [-6.128, -0.034, 12.392], [-7.628, -6.24, 14.032], [-3.056, -8.838, 13.982], [-6.147, -3.556, 14.104], [-9.194, -3.578, 14.128], [-4.586, -6.143, 14.034], [-4.586, -0.957, 14.258], [-7.743, -0.906, 14.073], [-3.031, -3.53, 14.121], [-6.078, -8.847, 14.139], [-6.138, 1.762, 13.889], [-1.554, -0.9, 14.143], [-6.095, -7.081, 14.088], [-9.225, -7.103, 14.115], [-4.618, -4.406, 14.019], [-7.659, -4.499, 14.047], [-3.055, -7.081, 14.14], [-3.058, -1.774, 13.88], [-6.188, -1.789, 14.162], [-1.537, -4.471, 14.017], [-4.521, -9.733, 14.058], [-4.61, 0.95, 14.232], [-7.651, 0.892, 14.149], [-3.059, -1.938, 15.969], [-6.884, -0.557, 16.0], [-3.812, -4.66, 16.0], [-7.692, -3.181, 15.845], [-4.564, -7.338, 15.905], [-8.454, -5.868, 15.986], [-5.366, -9.976, 16.01], [-9.209, -8.598, 15.978], [-4.591, 0.049, 16.169], [-0.765, -1.289, 16.123], [-5.414, -2.518, 16.0], [-1.558, -3.922, 16.009], [-6.113, -5.31, 15.462], [-2.289, -6.596, 16.13], [-6.846, -8.002, 15.962], [-3.036, -9.263, 15.994], [-4.993, -1.303, 18.083], [-1.154, -2.623, 18.068], [-5.762, -3.966, 17.962], [-1.92, -5.248, 18.067], [-6.498, -6.57, 17.955], [-2.666, -7.943, 18.067], [-7.264, -9.225, 18.076], [-3.432, -10.57, 18.064], [-2.679, -0.623, 18.021], [-6.51, 0.713, 18.02], [-3.484, -3.276, 17.968], [-7.298, -1.972, 17.978], [-4.2, -5.961, 18.013], [-8.055, -4.571, 18.003], [-4.956, -8.572, 17.992], [-8.775, -7.252, 17.969], [-3.059, -1.948, 20.079], [-6.893, -0.619, 20.079], [-3.826, -4.604, 20.079], [-7.66, -3.276, 20.079], [-4.593, -7.261, 20.079], [-8.427, -5.932, 20.079], [-5.36, -9.917, 20.079], [-9.194, -8.589, 20.079], [-4.593, 0.045, 20.079], [-0.758, -1.283, 20.079], [-5.36, -2.612, 20.079], [-1.525, -3.94, 20.079], [-6.126, -5.268, 20.079], [-2.292, -6.596, 20.079], [-6.893, -7.925, 20.079], [-3.059, -9.253, 20.079], [-4.976, -1.283, 22.1], [-1.142, -2.612, 22.1], [-5.743, -3.94, 22.1], [-1.909, -5.268, 22.1], [-6.51, -6.596, 22.1], [-2.676, -7.925, 22.1], [-7.277, -9.253, 22.1], [-3.442, -10.581, 22.1], [-2.676, -0.619, 22.1], [-6.51, 0.709, 22.1], [-3.442, -3.276, 22.1], [-7.277, -1.948, 22.1], [-4.209, -5.932, 22.1], [-8.044, -4.604, 22.1], [-4.976, -8.589, 22.1], [-8.81, -7.261, 22.1]]}, "structure_relaxed_by_DFT": {"cell_angstrom": [[-7.669, 2.657, 0.0], [-3.068, -10.626, 0.0], [0.0, 0.0, 27.599]], "elements": ["Mg", "Mg", "Mg", "Mg", "Mg", "Mg", "Mg", "Mg", "Mg", "Mg", "Mg", "B", "B", "B", "B", "B", "B", "B", "B", "B", "B", "B", "B", "B", "B", "B", "B", "B", "B", "B", "B", "B", "B", "Mg", "Mg", "Mg", "Mg", "Mg", "Mg", "Mg", "Mg", "Mg", "Mg", "Mg", "B", "B", "B", "B", "B", "B", "B", "B", "B", "B", "B", "B", "B", "B", "B", "B", "B", "B", "B", "B", "B", "B", "Mg", "Mg", "Mg", "Mg", "Mg", "Mg", "Mg", "Mg", "Mg", "Mg", "Mg", "B", "B", "B", "B", "B", "B", "B", "B", "B", "B", "B", "B", "B", "B", "B", "B", "B", "B", "B", "B", "B", "B", "Al", "Al", "Al", "Al", "Al", "Al", "Al", "Al", "Ni", "Ni", "Ni", "Ni", "Ni", "Ni", "Ni", "Ni", "Al", "Al", "Al", "Al", "Al", "Al", "Al", "Al", "Ni", "Ni", "Ni", "Ni", "Ni", "Ni", "Ni", "Ni", "Al", "Al", "Al", "Al", "Al", "Al", "Al", "Al", "Ni", "Ni", "Ni", "Ni", "Ni", "Ni", "Ni", "Ni", "Al", "Al", "Al", "Al", "Al", "Al", "Al", "Al", "Ni", "Ni", "Ni", "Ni", "Ni", "Ni", "Ni", "Ni"], "positions_angstrom": [[-4.601, -7.968, 5.5], [-7.668, -7.968, 5.5], [-3.067, -5.312, 5.5], [-6.134, -5.312, 5.5], [-9.202, -5.312, 5.5], [-1.533, -2.655, 5.5], [-4.601, -2.655, 5.5], [-7.668, -2.655, 5.5], [-10.736, -7.968, 5.5], [-3.067, 0.001, 5.5], [-6.134, 0.001, 5.5], [-7.671, -6.196, 7.184], [-3.069, -8.853, 7.184], [-6.137, -3.54, 7.184], [-9.204, -3.54, 7.184], [-4.603, -6.196, 7.184], [-4.603, -0.883, 7.184], [-7.671, -0.883, 7.184], [-3.069, -3.54, 7.184], [-6.137, -8.853, 7.184], [-6.137, 1.774, 7.184], [-1.536, -0.883, 7.184], [-6.132, -7.085, 7.185], [-9.2, -7.085, 7.185], [-4.599, -4.428, 7.185], [-7.666, -4.428, 7.185], [-3.065, -7.085, 7.185], [-3.065, -1.772, 7.185], [-6.132, -1.772, 7.185], [-1.531, -4.428, 7.185], [-4.599, -9.741, 7.185], [-4.599, 0.885, 7.185], [-7.666, 0.885, 7.185], [-4.601, -7.97, 8.928], [-7.669, -7.97, 8.928], [-3.068, -5.313, 8.928], [-6.135, -5.313, 8.928], [-9.202, -5.313, 8.928], [-1.534, -2.656, 8.928], [-4.601, -2.656, 8.928], [-7.669, -2.656, 8.928], [0.0, 0.0, 8.928], [-3.068, 0.0, 8.928], [-6.135, 0.0, 8.928], [-7.668, -6.206, 10.66], [-3.063, -8.861, 10.661], [-6.134, -3.545, 10.656], [-9.2, -3.548, 10.664], [-4.597, -6.205, 10.657], [-4.599, -0.885, 10.67], [-7.666, -0.888, 10.664], [-3.066, -3.548, 10.661], [-6.131, -8.861, 10.668], [-6.131, 1.766, 10.679], [-1.529, -0.89, 10.658], [-6.137, -7.085, 10.654], [-9.204, -7.083, 10.662], [-4.602, -4.424, 10.66], [-7.672, -4.425, 10.659], [-3.07, -7.082, 10.664], [-3.073, -1.77, 10.68], [-6.14, -1.769, 10.67], [-1.539, -4.425, 10.66], [-4.605, -9.742, 10.663], [-4.605, 0.881, 10.67], [-7.675, 0.885, 10.658], [-4.598, -7.962, 12.391], [-7.646, -7.983, 12.399], [-3.064, -5.316, 12.397], [-6.134, -5.316, 12.364], [-9.201, -5.317, 12.399], [-1.528, -2.665, 12.39], [-4.626, -2.649, 12.399], [-7.672, -2.67, 12.395], [-10.744, -7.97, 12.388], [-3.071, 0.008, 12.414], [-6.135, -0.014, 12.418], [-7.626, -6.244, 14.117], [-3.061, -8.83, 14.054], [-6.152, -3.554, 14.148], [-9.196, -3.57, 14.187], [-4.6, -6.157, 14.093], [-4.597, -0.946, 14.26], [-7.738, -0.904, 14.123], [-3.036, -3.542, 14.197], [-6.102, -8.865, 14.187], [-6.141, 1.75, 13.987], [-1.549, -0.903, 14.153], [-6.103, -7.073, 14.137], [-9.23, -7.085, 14.2], [-4.635, -4.395, 14.106], [-7.661, -4.474, 14.104], [-3.067, -7.074, 14.199], [-3.068, -1.761, 13.974], [-6.178, -1.766, 14.197], [-1.545, -4.469, 14.072], [-4.537, -9.73, 14.117], [-4.606, 0.942, 14.237], [-7.666, 0.898, 14.16], [-3.068, -1.944, 16.064], [-6.888, -0.571, 16.061], [-3.819, -4.652, 16.086], [-7.696, -3.208, 15.944], [-4.565, -7.316, 15.992], [-8.451, -5.876, 16.077], [-5.376, -9.951, 16.079], [-9.203, -8.585, 16.074], [-4.599, 0.051, 16.18], [-0.771, -1.281, 16.11], [-5.404, -2.558, 15.992], [-1.56, -3.914, 16.024], [-6.121, -5.299, 15.551], [-2.294, -6.596, 16.162], [-6.863, -7.956, 15.966], [-3.04, -9.274, 16.022], [-4.995, -1.307, 18.106], [-1.157, -2.612, 18.091], [-5.767, -3.966, 17.99], [-1.919, -5.24, 18.099], [-6.497, -6.566, 17.988], [-2.672, -7.948, 18.101], [-7.269, -9.22, 18.102], [-3.435, -10.579, 18.092], [-2.69, -0.61, 18.076], [-6.506, 0.701, 18.075], [-3.479, -3.276, 18.048], [-7.3, -1.963, 18.051], [-4.183, -5.969, 18.083], [-8.076, -4.561, 18.077], [-4.961, -8.575, 18.068], [-8.785, -7.25, 18.051], [-3.061, -1.946, 20.121], [-6.895, -0.618, 20.121], [-3.828, -4.603, 20.121], [-7.662, -3.275, 20.121], [-4.595, -7.259, 20.121], [-8.429, -5.931, 20.121], [-5.362, -9.916, 20.121], [-9.196, -8.588, 20.121], [-4.595, 0.046, 20.121], [-0.76, -1.282, 20.121], [-5.362, -2.61, 20.121], [-1.527, -3.939, 20.121], [-6.128, -5.267, 20.121], [-2.294, -6.595, 20.121], [-6.895, -7.924, 20.121], [-3.061, -9.252, 20.121], [-4.978, -1.282, 22.142], [-1.144, -2.61, 22.142], [-5.745, -3.939, 22.142], [-1.911, -5.267, 22.142], [-6.512, -6.595, 22.142], [-2.678, -7.924, 22.142], [-7.279, -9.252, 22.142], [-3.444, -10.58, 22.142], [-2.678, -0.618, 22.142], [-6.512, 0.71, 22.142], [-3.444, -3.275, 22.142], [-7.279, -1.946, 22.142], [-4.211, -5.931, 22.142], [-8.046, -4.603, 22.142], [-4.978, -8.588, 22.142], [-8.812, -7.259, 22.142]]}, "run_times": ["search of a film's placings with PET-MAD (163 atoms): 103 s on 16 vCPUs (Intel Xeon).", "r²SCAN+rVV10 relaxation of a slab, 5 runs (64 to 163 atoms): 71 to 886 s each on 16 vCPUs (Intel Xeon)."]}